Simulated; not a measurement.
{"formula": "Ti2AsN", "space_group": "R3m", "property": "electric field gradients and quadrupole couplings", "method": {"name": "r²SCAN", "program": "dft", "known_error": "In our tests on 74 crystals, 83 quadrupole couplings of various elements lay typically 10% from the measured ones, and within 25% four times in five, though small ones can be far off."}, "notes": ["The gradients are for atoms at rest. Vzz is the tensor's principal value of largest size. A coupling is the size of eQVzz/h, for the isotope's tabulated quadrupole moment Q (Stone, IAEA, INDC(NDS)-0833, 2021). A site's number counts its element's sites in the structure's order."], "caution": "Some of these results are doubtful; see the notes after them.", "values": {"sites": {"Ti1": {"Vzz_1e21_V_per_m2": 0.51, "asymmetry": 0.0, "isotope": "49Ti", "quadrupole_coupling_size_MHz": 3.06, "highest_NQR_line_MHz": 0.655}, "Ti2": {"Vzz_1e21_V_per_m2": 0.92, "asymmetry": 0.0, "isotope": "49Ti", "quadrupole_coupling_size_MHz": 5.52, "highest_NQR_line_MHz": 1.18}, "As": {"Vzz_1e21_V_per_m2": -7.35, "asymmetry": 0.0, "Vzz_axis": "along c", "isotope": "75As", "quadrupole_coupling_size_MHz": 55.2, "highest_NQR_line_MHz": 27.6}, "N": {"Vzz_1e21_V_per_m2": -0.52, "asymmetry": 0.0, "isotope": "14N", "quadrupole_coupling_size_MHz": 0.258, "highest_NQR_line_MHz": 0.193}}}, "structure": {"cell": {"a": 3.175, "c": 17.625}, "sites": [["Ti", "3a", 0, 0, 0], ["Ti", "3a", 0, 0, 0.2083], ["As", "3a", 0, 0, 0.438], ["N", "3a", 0, 0, 0.6081]], "relaxed_in": "r²SCAN", "starting_structure": "a calculated one from the Alexandria database"}, "ground_state": {"method": "r²SCAN", "program": "dft", "energy_above_hull_meV_per_atom": 107, "magnetic_order": "none"}, "notes_on_the_results": {"notes": ["By Löwdin's projections, As's p orbital along the axis of Vzz holds 1.36 electrons, and the two across it 1.23 each on average. These counts move charge from anions to cations, so they compare only between sites with like neighbours, and to about 0.03 electron. In our tests an imbalance of under 0.2 electron followed the gradient poorly.", "At Ti1, Ti2 and N, a coarser mesh of k-points may change the gradient by up to a quarter, or by 0.04 × 10²¹ V/m² where it is small."]}, "run_times": {"this_property": ["r²SCAN single point with electric field gradients (4 atoms, 21,952 k-points): 49 s on 16 vCPUs (Intel Xeon).", "r²SCAN single point with electric field gradients (4 atoms, 8,788 k-points): 47 s on 4 vCPUs (Intel Xeon).", "r²SCAN single point (4 atoms, 4,624 k-points): 22 s on 4 vCPUs (AMD EPYC).", "Together these used 18 vCPU-minutes."]}}